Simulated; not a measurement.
{"formula": "MgMnSiO5", "space_group": "P-1", "property": "effective masses", "method": {"name": "r²SCAN+U without spin–orbit coupling or phonons, as the bare bands' conductivity masses, averaged over each edge's carriers at 300 K", "program": "The DFT code and BoltzTraP2 26.3.1"}, "notes": ["A carrier's mass is the harmonic mean over directions.", "The distance to the next band is the least at one k-point, among the states within 0.1 eV of the edge.", "The moments are held in their order, which a real crystal may have lost at 300 K. Another order, even of nearly the same energy, can halve or double a heavy mass.", "These masses can depend strongly on the U, and with the same U two codes differed by a quarter in one of our tests. Real carriers in such a crystal may hop as small polarons, which are left out.", "The remaining notes are on the crystal's structure and ground state.", "In our tests on oxides, the gap in r²SCAN with a U missed measured ones by 0.5 eV on average, and was about as often too wide as too narrow.", "r²SCAN+U can choose the wrong magnetic order, or give one to a crystal that really has none."], "caution": "Some of these results are doubtful; see the notes after them.", "structure": {"cell": {"a": 5.048, "b": 5.313, "c": 6.762, "alpha": 105.61, "beta": 101.2, "gamma": 108.28}, "sites": [["Mg", "2i", 0.3508, 0.7117, 0.2701], ["Mn", "1a", 0, 0, 0], ["Mn", "1b", 0, 0, 0.5], ["Si", "2i", 0.3087, 0.6789, 0.7571], ["O", "2i", 0.0251, 0.6493, 0.8448], ["O", "2i", 0.1037, 0.9349, 0.2507], ["O", "2i", 0.2979, 0.3716, 0.6154], ["O", "2i", 0.3019, 0.8677, 0.5983], ["O", "2i", 0.4007, 0.2081, 0.0374]], "relaxed_in": "r²SCAN+U (U = 1.7 eV on Mn)", "starting_structure": "a calculated one from the Materials Project"}, "values": {"electron_mass_mₑ": 9.2, "electron_masses_by_direction_mₑ": {"at 16° from c": 6.3, "at 7° from a": 9.8, "at 11° from the normal to the ac plane": 15}, "electron_density_of_states_mass_mₑ": 7.1, "effective_density_of_conduction_states_at_300_K_per_cm3": 4.8e+20, "distance_to_the_next_conduction_band_of_its_spin_eV": 0.2, "hole_mass_mₑ": 6.7, "hole_masses_by_direction_mₑ": {"at 9° from [11−1]": 3.1, "at 19° from the normal to the bc plane": 14, "at 28° from b": 19}, "hole_density_of_states_mass_mₑ": 10, "effective_density_of_valence_states_at_300_K_per_cm3": 8.5e+20, "distance_to_the_next_valence_band_of_its_spin_eV": 0.01}, "ground_state": {"method": "r²SCAN+U", "program": "dft", "energy_above_hull_meV_per_atom": 62, "magnetic_order": "antiferromagnetic"}, "notes_on_the_results": {"notes": ["The magnetic cell is twice as large as the crystal's primitive cell. That folds the bands, so the next band can be the same one, brought from another wavevector.", "The remaining notes are on the crystal's structure and ground state.", "The crystal's relaxation moved far from the starting structure."], "on_the_method": {"known_error": "We have no test on magnets or on bands as narrow as its electrons' and holes', whose masses depend strongly on the functional and the U, and whose real carriers often hop as small polarons."}}, "run_times": {"this_property": ["r²SCAN+U single point with band energies, 5 runs (32 atoms, 120 k-points, spin-polarised): from 21 s (bands at 1 k-point) to 1.9 min (bands at 320 k-points) on 16 vCPUs (AMD EPYC), summing to 5.5 min.", "BoltzTraP2, band interpolation and Boltzmann transport (32 atoms, 16 bands, 359 irreducible k-points): 5 s on 4 vCPUs (AMD EPYC).", "Together these used 88 vCPU-minutes."]}}